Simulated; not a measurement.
{"formula": "MnSiF6·6H2O", "space_group": "P-3", "property": "electric field gradients and quadrupole couplings", "method": {"name": "r²SCAN+U+rVV10 (U = 1.7 eV on Mn)", "program": "dft", "known_error": "In our tests on 74 crystals, none a known magnet or with a U, 83 quadrupole couplings lay typically 10% from the measured ones, but small ones can be far off, and in four salts with nearly degenerate d orbitals Fe's Mössbauer splittings were mostly 1.6 to 3 times too large."}, "notes": ["The gradients are for atoms at rest. Vzz is the tensor's principal value of largest size. A coupling is the size of eQVzz/h, for the isotope's tabulated quadrupole moment Q (Stone, IAEA, INDC(NDS)-0833, 2021). A site's number counts its element's sites in the structure's order.", "The gradients are those of the magnetic state, whose order, uneven filling of the orbitals or slight distortion can give a site a gradient or an asymmetry that the structure's symmetry forbids. Where it makes a site's atoms differ, the largest is given. An NQR line leaves out the hyperfine field of that order, which would split it.", "Our tests had no ²H. Where water or a CH₃, NH₃ or NH₄ group turns, a measured coupling is an average, and can be far smaller.", "The remaining notes are on the crystal's structure and ground state.", "In our tests on oxides of divalent Mn or Ni, the gap in r²SCAN with a U was mostly too narrow, by up to 1.8 eV.", "r²SCAN+U+rVV10 can choose the wrong magnetic order, or give one to a crystal that really has none."], "caution": "The crystal's structure or ground state is in some doubt; see the notes after the results.", "structure": {"cell": {"a": 9.467, "c": 9.732}, "sites": [["Mn", "1a", 0, 0, 0], ["Mn", "2d", "1/3", "2/3", 0.3153], ["H", "6g", 0.0224, 0.1919, 0.7751], ["H", "6g", 0.0166, 0.5201, 0.2104], ["H", "6g", 0.1363, 0.6185, 0.0904], ["H", "6g", 0.1375, 0.3116, 0.8881], ["H", "6g", 0.1988, 0.8442, 0.4372], ["H", "6g", 0.1665, 0.4817, 0.5449], ["Si", "1b", 0, 0, 0.5], ["Si", "2d", "1/3", "2/3", 0.8183], ["O", "6g", 0.0397, 0.2063, 0.8737], ["O", "6g", 0.1274, 0.5643, 0.1771], ["O", "6g", 0.1703, 0.4631, 0.4471], ["F", "6g", 0.0266, 0.8684, 0.3998], ["F", "6g", 0.1741, 0.5381, 0.7175], ["F", "6g", 0.2052, 0.6982, 0.918]], "relaxed_in": "r²SCAN+U+rVV10 (U = 1.7 eV on Mn)", "starting_structure": "a measured one from the Crystallography Open Database"}, "values": {"sites": {"Mn1": {"Vzz_1e21_V_per_m2": 0.31, "asymmetry": 0.0, "Vzz_axis": "along c", "isotope": "55Mn", "quadrupole_coupling_size_MHz": 2.45, "highest_NQR_line_MHz": 0.735}, "Mn2": {"Vzz_1e21_V_per_m2": -0.89, "asymmetry": 0.0, "Vzz_axis": "along c", "isotope": "55Mn", "quadrupole_coupling_size_MHz": 7.12, "highest_NQR_line_MHz": 2.14}, "H1": {"Vzz_1e21_V_per_m2": 3.84, "asymmetry": 0.12, "isotope": "2H", "quadrupole_coupling_size_MHz": 0.265, "highest_NQR_line_MHz": 0.207}, "H2": {"Vzz_1e21_V_per_m2": 3.83, "asymmetry": 0.13, "isotope": "2H", "quadrupole_coupling_size_MHz": 0.265, "highest_NQR_line_MHz": 0.207}, "H3": {"Vzz_1e21_V_per_m2": 3.91, "asymmetry": 0.13, "isotope": "2H", "quadrupole_coupling_size_MHz": 0.27, "highest_NQR_line_MHz": 0.211}, "H4": {"Vzz_1e21_V_per_m2": 3.69, "asymmetry": 0.12, "isotope": "2H", "quadrupole_coupling_size_MHz": 0.255, "highest_NQR_line_MHz": 0.199}, "H5": {"Vzz_1e21_V_per_m2": 3.85, "asymmetry": 0.13, "isotope": "2H", "quadrupole_coupling_size_MHz": 0.266, "highest_NQR_line_MHz": 0.208}, "H6": {"Vzz_1e21_V_per_m2": 3.78, "asymmetry": 0.13, "isotope": "2H", "quadrupole_coupling_size_MHz": 0.261, "highest_NQR_line_MHz": 0.204}, "Si1": {"Vzz_1e21_V_per_m2": 0.026, "asymmetry": 0.0}, "Si2": {"Vzz_1e21_V_per_m2": 0.022, "asymmetry": 0.0}, "O1": {"Vzz_1e21_V_per_m2": -14.1, "asymmetry": 0.74, "isotope": "17O", "quadrupole_coupling_size_MHz": 8.73, "highest_NQR_line_MHz": 2.41}, "O2": {"Vzz_1e21_V_per_m2": -14.5, "asymmetry": 0.73, "isotope": "17O", "quadrupole_coupling_size_MHz": 8.96, "highest_NQR_line_MHz": 2.48}, "O3": {"Vzz_1e21_V_per_m2": -14.4, "asymmetry": 0.73, "isotope": "17O", "quadrupole_coupling_size_MHz": 8.9, "highest_NQR_line_MHz": 2.46}, "F1": {"Vzz_1e21_V_per_m2": 11.7, "asymmetry": 0.2}, "F2": {"Vzz_1e21_V_per_m2": 11.5, "asymmetry": 0.29}, "F3": {"Vzz_1e21_V_per_m2": 11.7, "asymmetry": 0.24}}}, "ground_state": {"method": "r²SCAN+U+rVV10", "program": "dft", "energy_above_hull_meV_per_atom": 0, "magnetic_order": "ferromagnetic", "kind_of_order_is_decided_in_this_method": false}, "notes_on_the_results": {"notes": ["By Löwdin's projections, Mn1's d orbitals hold 5.19 electrons, and dxy + dx²−y² − (dxz + dyz)/2 − dz² is 0.00, with z along the axis of Vzz; Mn2's d orbitals hold 5.19 electrons, and dxy + dx²−y² − (dxz + dyz)/2 − dz² is 0.00, with z along the axis of Vzz. These counts move charge from anions to cations, so they compare only between sites with like neighbours, and to about 0.03 electron. A positive imbalance makes Vzz more positive, but uneven p orbitals, which aren't counted, often outweigh it.", "The remaining notes are on the crystal's structure and ground state.", "Its volume ends 5% smaller than in the measured structure from which it began. The calculation leaves out thermal and zero-point expansion.", "The magnetic order is undecided, since the lowest states are too close to rank with confidence.", "The gap depends on the order: in r²SCAN+U+rVV10 and on the same k-points, another state, with a net moment of 1.7 μB per formula unit, has a gap that is 0.05 eV wider."]}, "run_times": {"this_property": ["r²SCAN+U+rVV10 single point with electric field gradients (78 atoms, 4×4×4 k-mesh, spin-polarised): 2.7 min on 16 vCPUs (Intel Xeon).", "r²SCAN+U+rVV10 single point (78 atoms, 4×4×4 k-mesh, spin-polarised): 1.9 min on 16 vCPUs (Intel Xeon).", "Together these used 74 vCPU-minutes."]}}